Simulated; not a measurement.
{"formula": "ScNbIr2Sb2", "space_group": "Pmn2_1", "property": "quasiparticle band gap", "method": {"name": "G₀W₀ from r²SCAN, without phonons or spin–orbit coupling, but for the values that name the coupling", "program": "dft", "known_error": "In our tests on nine compounds of Fe, Co, Ni, Ru or Pt without moments, whose gaps are under 3 eV, G₀W₀ from r²SCAN missed the measured gap by 0.25 eV on average, and was usually too wide."}, "notes": ["For the gap with spin–orbit coupling, each band edge is moved as the coupling moves it in r²SCAN.", "The DFT code gives the quasiparticle levels, and our own scripts extrapolate them in plane waves and k-points and interpolate them onto a denser mesh of k-points.", "Coordinates of k are in the reciprocal axes of the conventional cell."], "structure": {"cell": {"a": 4.424, "b": 8.835, "c": 6.245}, "sites": [["Sc", "2a", 0, 0.1246, 0], ["Nb", "2a", 0, 0.6238, 0.0133], ["Ir", "2a", 0, 0.3851, 0.2717], ["Ir", "2a", 0, 0.8622, 0.2421], ["Sb", "2a", 0, 0.1197, 0.4971], ["Sb", "2a", 0, 0.6308, 0.5179]], "relaxed_in": "r²SCAN", "starting_structure": "a calculated one from the Open Quantum Materials Database"}, "values": {"band_gap_eV": 0.72, "gap_type": "indirect", "valence_top_at": "zone-boundary point k = (0, 0.5, 0)", "conduction_bottom_at": "near k = (0.45, 0, 0)", "least_direct_gap_eV": 1.21, "least_direct_gap_at": "Γ", "numerical_error_eV": 0.06, "quasiparticle_weight_at_valence_top": 0.76, "quasiparticle_weight_at_conduction_bottom": 0.75, "gap_between_the_same_states_in_r²SCAN_eV": 0.62, "gap_between_the_same_states_with_bare_exchange_eV": 5.8, "band_gap_with_spin_orbit_eV": 0.64, "valence_top_with_spin_orbit_at": "Γ", "least_direct_gap_with_spin_orbit_eV": 1.13}, "ground_state": {"method": "r²SCAN", "program": "dft", "energy_above_hull_meV_per_atom": 0, "band_gap_eV": 0.62, "band_gap_with_spin_orbit_eV": 0.54, "magnetic_order": "none"}, "notes_on_the_results": {"notes": ["On 64 k-points, with the screening and the empty bands cut off at 100 eV, G₀W₀'s gap is an unconverged 0.76 eV. Extrapolating the mesh, from 32 and 64 points, changes that by 0.00 eV. Extrapolating the basis, by runs with harder PAW files and cutoffs of up to 260 eV on a coarser mesh, and by a remainder that is fitted to higher cutoffs in small cells, changes it by −0.04 eV. An edge lies between the mesh's points, where the correction is interpolated. The numerical error is about ±0.06 eV, mostly from the basis."]}, "run_times": {"this_property": ["G₀W₀@r²SCAN quasiparticle energies with their ground state, 2 runs (12 atoms): 41 s (2 k-points, 2,452 bands, 260 eV screening cutoff) and 47 s (32 k-points, 642 bands, 100 eV screening cutoff) on 16 vCPUs (AMD EPYC).", "G₀W₀@r²SCAN quasiparticle energies with their ground state (12 atoms, 64 k-points, 642 bands, 100 eV screening cutoff): 53 s on 60 vCPUs (AMD EPYC).", "G₀W₀@r²SCAN quasiparticle energies with their ground state, 3 runs (12 atoms, 2 k-points): from 11 s (642 bands, 100 eV screening cutoff) to 54 s (1,303 bands, 165 eV screening cutoff) on 4 vCPUs (AMD EPYC), summing to 87 s.", "r²SCAN single point with band energies, 2 runs (12 atoms, 96 k-points): 18 s (bands at 2 k-points) and 21 s (bands at 16 k-points) on 4 vCPUs (AMD EPYC).", "r²SCAN+SOC single point with band energies (12 atoms, 72 k-points, with a search for the band edges over many further k-points): 27 s on 16 vCPUs (AMD EPYC).", "Together these used 92 vCPU-minutes."]}}